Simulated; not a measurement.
{"formula": "KSb", "space_group": "P2_1/c", "property": "relaxed structure and formation energy", "method": {"name": "r²SCAN+rVV10", "program": "dft", "known_error": "On compounds with a large volume per atom in our tests, it missed measured formation enthalpies by 0.06 eV per atom and volumes by 1.7% on average. Its competing phases and elements may have used one too. Put on one zero, their energies agreed within 0.13 meV per atom in nine of ten, but about one magnetic run in fifty ended in another state."}, "notes": ["A learned potential took the relaxation's first steps, and DFT finished it. No distortion of lower symmetry was looked for, except any that an order of spins or orbitals brings, so the crystal may be unstable against one.", "The values with spin–orbit coupling rest on a further run, with no atom moved. All the others leave it out.", "The hull is built from a list of measured and predicted phases of these elements, in the same method. Most of those were relaxed by a learned potential and then loosely by DFT, which in a few left the potential's cell as it was.", "A label such as K1 counts that element's sites, in the structure's order.", "The formation energy is relative to bcc K and rhombohedral Sb.", "Without spin–orbit coupling, a narrow gap in r²SCAN+rVV10 of a compound of Sb, Te, Hg or Tl can be too wide as well as too narrow."], "structure": {"cell": {"a": 7.149, "b": 6.932, "c": 13.352, "beta": 115.02}, "sites": [["K", "4e", 0.2205, 0.0992, 0.3313], ["K", "4e", 0.2403, 0.6675, 0.5325], ["Sb", "4e", 0.3175, 0.1677, 0.6217], ["Sb", "4e", 0.3207, 0.5995, 0.2869]], "relaxed_in": "r²SCAN+rVV10", "before_relaxation": {"source": "a measured one from the Crystallography Open Database", "space_group": "P2_1/c", "cell": {"a": 7.156, "b": 6.917, "c": 13.355, "beta": 115.17}, "sites": [["K", "4e", 0.2189, 0.101, 0.3318], ["K", "4e", 0.2395, 0.6668, 0.5317], ["Sb", "4e", 0.3191, 0.1662, 0.6231], ["Sb", "4e", 0.3222, 0.6009, 0.2865]]}}, "values": {"formation_energy_eV_per_atom": -0.568, "energy_above_hull_meV_per_atom": 0, "cohesive_energy_eV_per_atom": 2.43, "band_gap_eV": 0.94, "gap_is_direct": false, "least_direct_gap_eV": 0.96, "density_g_per_cm3": 3.56, "volume_Å3_per_atom": 37.47, "magnetic_order": "none", "formation_energy_with_spin_orbit_eV_per_atom": -0.57, "band_gap_with_spin_orbit_eV": 0.91, "least_direct_gap_with_spin_orbit_eV": 0.93, "dimensions_of_bonding": 3, "is_polar": false, "nearest_neighbours_Å": {"Sb–Sb": 2.85, "K–Sb": 3.51}, "neighbours": {"K1": "6 Sb at 3.51 to 3.67 Å and 2 K at 3.85 and 3.98 Å [1 more Sb at 4.20 Å]", "K2": "6 Sb at 3.56 to 3.81 Å and 3 K (1 at 3.85, 1 at 3.93 and 1 at 3.98 Å) [1 more Sb at 4.35 Å]", "Sb1": "2 Sb at 2.85 and 2.87 Å (109° apart) and 6 K at 3.54 to 3.81 Å [1 more K at 4.35 Å]", "Sb2": "2 Sb at 2.85 and 2.87 Å (114° apart) and 6 K at 3.51 to 3.64 Å [1 more K at 4.20 Å]"}, "lowest_mixture_of_other_formulas": [{"formula": "K5Sb4", "space_group": "C2/m", "share_of_atoms": 0.75, "formation_energy_eV_per_atom": -0.571, "structure_is_from": "the Materials Project"}, {"formula": "KSb2", "space_group": "C2/m", "share_of_atoms": 0.25, "formation_energy_eV_per_atom": -0.389, "structure_is_from": "the Materials Project"}], "energy_above_that_mixture_meV_per_atom": -42}, "measured": ["Measured at an unlisted temperature: a = 7.156 Å, b = 6.917 Å, c = 13.355 Å and β = 115.17° (Zeitschrift für Kristallographie 155, 307, 1981; COD 8103558). The relaxed volume is 0.2% larger. In the measured cell, the relaxed fractional coordinates put every atom within 0.02 Å of its measured place.", "The measured enthalpy of formation is −0.43 eV per atom, at 298 K, taken here to be of the form with space group P2_1/c (quoted by Stevanović et al., Physical Review B, 2012).", "The measured melting point is 878 K, by thermal analysis (quoted by Villachica, thesis, 1966).", "A measured enthalpy of formation is usually for about 298 K, and from the elements in their standard states. It includes zero-point motion and the heat that the compound and its elements take up from 0 K, which a calculated formation energy leaves out.", "Measured: band gap 0.9 eV.", "Measured: density 3.52 g/cm³ (X-ray).", "Measured: formation enthalpy -83 kJ/mol (298 K, thermochemical tables).", "Measured: volume 37.39 Å³/atom (diffraction)."], "notes_on_the_results": {"notes": ["Learned potentials relaxed some other structures of this formula and put them higher, and DFT didn't calculate them, so one may still be lower. The nearest is in space group P2_12_12_1, and is estimated to lie about 10 meV per atom higher.", "The relaxed crystal is itself among the listed phases, one from the Materials Project, and the Materials Project or the COD lists a sample in its space group.", "No moments survive from a start with parallel spins.", "The band gap is indirect, from a point near k = (0.12, 0, 0.25) to a point near k = (0.25, 0, −0.06). At their nearest, the two edges' k-points lie 0.15 Å⁻¹ apart. The least direct gap lies at a point near k = (0.23, 0, −0.01). Here k is in the reciprocal axes of the conventional cell."]}, "run_times": {"relaxation_and_ground_state": ["r²SCAN+rVV10 single point (16 atoms, 18 k-points, spin-polarised): 15 s on 16 vCPUs (AMD EPYC).", "r²SCAN+rVV10 single point (16 atoms, 24 k-points): 21 s on 4 vCPUs (Intel Xeon).", "r²SCAN+rVV10 relaxation, 2 runs (16 atoms): 10 s (18 k-points, 8 steps) and 11 s (72 k-points, 2 steps) on 16 vCPUs (AMD EPYC).", "r²SCAN+rVV10 single point with band energies, 3 runs (16 atoms, 48 k-points): from 9 s (bands at 33 k-points) to 16 s (bands at 91 k-points) on 16 vCPUs (AMD EPYC), summing to 35 s.", "r²SCAN+rVV10+SOC single point with band energies (16 atoms, 24 k-points, bands at 16 k-points): 18 s on 16 vCPUs (AMD EPYC).", "Together these used 25 vCPU-minutes."]}}